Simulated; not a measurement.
{"formula": "Pa2N3H", "space_group": "C2/m", "property": "Bader charges", "method": {"name": "r²SCAN, with Bader's analysis of the density", "program": "our DFT code", "known_error": "In our tests on over 100 crystals, our DFT code's and VASP's mean charges of an element differed by 0.01 e in the median, and by about 0.3 e at most, in perchlorates, where our DFT code's match a calculation with all the electrons."}, "notes": ["A Bader charge is not an oxidation state: in a salt it's usually smaller, and in an alloy it also counts how the atoms share the space.", "Our own script averages the atoms' charges, and gives any maximum of the density on a bond between two like atoms of a non-metal or metalloid to those atoms.", "The values leave out spin–orbit coupling.", "The remaining notes are on the crystal's structure and ground state.", "Few compounds of Pa have been made, so a missing competing phase is likelier than usual.", "The gap in r²SCAN is typically 20 to 30% too narrow, by our tests."], "structure": {"cell": {"a": 12.637, "b": 3.814, "c": 6.656, "beta": 99.42}, "sites": [["Pa", "4i", 0.1267, 0, 0.3895], ["Pa", "4i", 0.3663, 0, 0.1333], ["N", "4i", 0.0579, 0, 0.6991], ["N", "4i", 0.1845, 0, 0.0771], ["N", "4i", 0.3187, 0, 0.4519], ["H", "4i", 0.4409, 0, 0.8207]], "relaxed_in": "r²SCAN", "starting_structure": "a calculated one from the Alexandria database"}, "values": {"mean_charges_e": {"Pa": 2.59, "N": -1.53, "H": -0.58}, "mean_basin_volumes_Å3": {"Pa": 16.4, "N": 13.0, "H": 7.4}}, "ground_state": {"method": "r²SCAN", "program": "our DFT code", "energy_above_hull_meV_per_atom": 0, "magnetic_order": "none"}, "run_times": {"this_property": ["Our DFT code, r²SCAN single point with Bader charges (12 atoms, 270 k-points): 98 s on 4 vCPUs (Intel Xeon)."]}}